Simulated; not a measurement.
{"formula": "MgSnP2", "space_group": "I-42d", "property": "phonon spectrum", "method": {"name": "harmonic phonons by finite displacements in r²SCAN", "program": "The DFT code for the forces and phonopy 4.13 for the interpolation, with our own scripts for the force constants and sums", "known_error": "In our tests of r²SCAN on insulators without moments, the highest optical frequency at Γ, without any longitudinal shift, was typically 1.3% from the measured one (91 crystals) and the entropy at 298 K 1.2% (62), with nine in ten within about 6 and 4%, but one soft polar mode was 30% too low."}, "notes": ["The force constants are from frozen waves at 4 distinct wavevectors, on a superlattice that is at least 11 Å across.", "The LO–TO splitting is from Born charges and ε∞ found by perturbation theory with r²SCAN.", "The optical frequencies at Γ are without the shift of the longitudinal modes.", "The sums over the modes are given whether or not the crystal survives to each temperature, and leave out anharmonicity and thermal expansion.", "An instability between the calculated wavevectors could be missed, as could a weak one to a uniform strain.", "The Debye temperature is that of a Debye spectrum with the same mean frequency, and can lie far from the usual one, which rests on the sound waves.", "The dispersion's lines are in the reciprocal axes of the conventional cell, and run from Γ up to the wave that doubles the primitive cell. A point with * is interpolated, which is least sure for the lowest branches, and can make a real mode imaginary. At ζ = 0 the longitudinal modes have their shift for that direction.", "Wavevectors q are in the reciprocal axes of the conventional cell.", "The values leave out spin–orbit coupling.", "The remaining notes are on the crystal's structure and ground state.", "The gap in r²SCAN is typically 20 to 30% too narrow, by our tests."], "values": {"has_imaginary_modes": false, "highest_frequency_cm-1": 388, "optical_frequencies_at_gamma_cm-1": [91, 91, 118, 121, 135, 135, 237, 237, 255, 273, 296, 322, 325, 325, 331, 337, 337, 344, 344, 354, 365], "highest_longitudinal_frequency_at_gamma_cm-1": 388, "frequencies_at_zone_boundary_cm-1": {"q = (1/2, 0, 1/2)": [60, 74, 83, 98, 103, 105, 137, 138, 148, 194, 221, 232, 280, 312, 322, 329, 330, 332, 336, 337, 352, 358, 360, 368], "q = (1/2, 1/2, 0)": [61, 61, 67, 67, 90, 90, 124, 124, 191, 191, 244, 244, 307, 307, 328, 328, 330, 330, 336, 336, 343, 343, 357, 357], "q = (0, 0, 1)": [68, 68, 79, 79, 94, 94, 105, 105, 157, 157, 264, 264, 315, 315, 325, 325, 333, 333, 336, 336, 343, 343, 362, 362]}, "dispersion_cm-1": {"(ζ, 0, 0)": {"ζ = 0": [0, 0, 0, 91, 91, 118, 121, 135, 135, 237, 237, 255, 273, 296, 322, 325, 329, 331, 337, 338, 344, 354, 365, 388], "ζ = 1/4*": [40, 46, 64, 92, 100, 110, 114, 137, 142, 226, 229, 247, 271, 302, 319, 325, 330, 332, 337, 339, 348, 356, 362, 383], "ζ = 1/2*": [67, 72, 79, 86, 107, 113, 129, 136, 154, 195, 216, 240, 276, 315, 320, 329, 332, 332, 335, 336, 353, 358, 359, 369], "ζ = 3/4*": [71, 74, 77, 90, 92, 110, 111, 119, 162, 165, 236, 255, 295, 323, 325, 331, 332, 333, 337, 341, 345, 350, 357, 359], "ζ = 1": [68, 68, 79, 79, 94, 94, 105, 105, 157, 157, 264, 264, 315, 315, 325, 325, 333, 333, 336, 336, 343, 343, 362, 362]}, "(ζ, ζ, 0)": {"ζ = 0": [0, 0, 0, 91, 91, 118, 121, 135, 135, 237, 237, 255, 273, 296, 322, 325, 329, 331, 337, 338, 344, 354, 365, 388], "ζ = 1/8*": [27, 33, 50, 90, 97, 111, 117, 137, 139, 231, 235, 251, 271, 299, 321, 325, 327, 334, 338, 341, 345, 352, 363, 385], "ζ = 1/4*": [47, 60, 83, 89, 98, 100, 110, 142, 143, 220, 234, 245, 273, 305, 322, 322, 328, 337, 338, 341, 348, 351, 360, 376], "ζ = 3/8*": [58, 67, 78, 82, 90, 91, 113, 134, 165, 210, 239, 244, 288, 311, 324, 325, 328, 336, 338, 339, 345, 350, 357, 361], "ζ = 1/2": [61, 61, 67, 67, 90, 90, 124, 124, 191, 191, 244, 244, 307, 307, 328, 328, 330, 330, 336, 336, 343, 343, 357, 357]}, "(0, 0, ζ)": {"ζ = 0": [0, 0, 0, 91, 91, 118, 123, 135, 135, 237, 237, 255, 273, 296, 322, 325, 325, 337, 337, 344, 344, 349, 365, 377], "ζ = 1/4*": [20, 20, 37, 90, 90, 115, 122, 130, 130, 239, 241, 241, 284, 298, 325, 326, 326, 337, 337, 344, 344, 347, 363, 375], "ζ = 1/2*": [40, 40, 70, 87, 87, 107, 121, 121, 122, 214, 251, 251, 297, 303, 326, 326, 330, 337, 337, 343, 343, 343, 360, 372], "ζ = 3/4*": [58, 58, 82, 82, 89, 98, 111, 111, 132, 186, 260, 260, 309, 311, 326, 326, 333, 336, 336, 337, 343, 343, 358, 367], "ζ = 1": [68, 68, 79, 79, 94, 94, 105, 105, 157, 157, 264, 264, 315, 315, 325, 325, 333, 333, 336, 336, 343, 343, 362, 362]}}, "density_of_states": {"bin_width_cm-1": 20, "percent_of_modes": [0, 1, 3, 9, 8, 7, 6, 2, 1, 2, 2, 6, 2, 1, 3, 5, 23, 15, 4, 0]}, "mean_frequency_cm-1": 232, "mean_frequency_by_element_cm-1": {"Mg": 246, "Sn": 135, "P": 274}, "debye_temperature_of_the_mean_frequency_K": 446, "widest_gap_cm-1": 7, "branch_groups": [{"branches": 12, "range_cm-1": [0, 264], "kinetic_energy_percent": {"Sn": 43, "P": 30, "Mg": 27}}, {"branches": 12, "range_cm-1": [271, 388], "kinetic_energy_percent": {"P": 70, "Mg": 23}}], "zero_point_energy_meV_per_atom": 43.2, "vibrational_free_energy_meV_per_atom": {"50 K": 43, "100 K": 40, "200 K": 25, "298 K": 1, "600 K": -114, "1000 K": -325}, "vibrational_entropy_J_per_K_mol_atoms": {"50 K": 2.9, "100 K": 8.6, "200 K": 19.5, "298 K": 27.8, "600 K": 44.1, "1000 K": 56.6}, "isochoric_heat_capacity_J_per_K_mol_atoms": {"50 K": 5.4, "100 K": 11.7, "200 K": 19.3, "298 K": 22.1, "600 K": 24.2, "1000 K": 24.7}, "isochoric_specific_heat_at_298_K_J_per_g_K": 0.431, "mean_on_site_force_constant_N_per_m": {"Mg": 101, "Sn": 186, "P": 155}, "rms_displacement_along_one_axis_at_298_K_Å": {"Mg": 0.111, "Sn": 0.095, "P": 0.098}, "rms_displacement_along_one_axis_at_0_K_Å": {"Mg": 0.06, "Sn": 0.039, "P": 0.051}, "rms_displacement_by_axis_at_298_K_Å": {"Mg": {"c": 0.114, "perpendicular to c": 0.109}, "Sn": {"c": 0.092, "perpendicular to c": 0.096}, "P": {"c": 0.099, "perpendicular to c": 0.097}}}, "structure": {"cell": {"a": 5.901, "c": 11.496}, "sites": [["Mg", "4a", 0, 0, 0], ["Sn", "4b", 0, 0, 0.5], ["P", "8d", 0.2537, 0.25, 0.125]], "relaxed_in": "r²SCAN", "starting_structure": "a calculated one from the Materials Project"}, "ground_state": {"method": "r²SCAN", "program": "dft", "energy_above_hull_meV_per_atom": 0, "magnetic_order": "none"}, "notes_on_the_results": {"notes": ["The zone's boundary is listed only where a wave doubles the cell. The softest mode there has 74% of its kinetic energy on Sn and 22% on P."]}, "run_times": {"this_property": ["r²SCAN single point, 9 runs (8 atoms, 128 k-points): 12 to 26 s each on 4 vCPUs (AMD EPYC), summing to 3.2 min.", "r²SCAN single point, 23 runs (16 atoms, 64 k-points): 8 to 16 s each on 16 vCPUs (AMD EPYC), summing to 5.1 min.", "r²SCAN DFPT permittivity and Born charges with their ground state (8 atoms, 75 k-points, 7×7×7 k-mesh for the density and further k-points of its own for the field's response): 2.2 min on 4 vCPUs (Intel Xeon Platinum 8124M).", "phonopy, phonon spectrum and thermal properties from given force constants (8 atoms): 2 s on 4 vCPUs (AMD EPYC).", "phonopy, phonon density of states from given force constants (8 atoms): 2 s on 4 vCPUs (AMD EPYC).", "phonopy, phonon dispersion from given force constants (8 atoms): 2 s on 4 vCPUs (AMD EPYC).", "Together these used 1.7 vCPU-hours."]}}